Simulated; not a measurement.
{"formula": "BP", "crystal": "BP", "space_group": "F-43m", "property": "how much a point defect lowers the lattice thermal conductivity", "of": {"defect": "Ta on B's site", "site": "4a (0, 0, 0)", "charge": 0, "unpaired_electrons": 2, "guest's_distance_from_that_site_in_r²SCAN_Å": 0.0, "masses_amu": {"Ta": 180.9, "B": 10.8}, "1e20_per_cm3_as_percent_of_the_atoms": 0.12}, "series": ["Defects on B's site in BP, at a charge of 0, as scatterers of heat", "Ta on B's site in BP, at each charge, as a scatterer of heat", "Ta on B's site in different crystals, at a charge of 0, as a scatterer of heat"], "method": {"programs": "VASP 6.6.1 for the forces, phono3py 4.13 for three-phonon scattering and the Boltzmann equation, FourPhonon 1.3 for four-phonon scattering, and our own scripts for the sum over the three lowest branches, isotope scattering (by Tamura's formula), relaxations, force constants and T-matrix", "steps": ["The defect's spin and starting structure were taken from a separate search of ours in VASP, among several structures. By that search's energies in r²SCAN, set against HSE06's band edges, this is its stable charge for Fermi levels from 0.7 to 1.96 eV above the valence-band top, in a gap of 1.96 eV.", "It was relaxed in r²SCAN in supercells of 64 and 216 sites, and from r²SCAN's structure in HSE06 and in PBEsol in 64, each at that method's own lattice constants, with its spin held. Since one k-point can distort a defect in the small supercell, r²SCAN relaxed it there with 4 symmetric ones, and the force that one alone then leaves was taken out of the other two methods' relaxations. Its distances and stretching constants are given for the large supercell in r²SCAN, and for the small one in the other two. ", "In each of those, force constants were calculated for the guest and its first neighbours, and for any far-moved or spin-bearing atoms and their neighbours, by moves of ±0.02 Å, with symmetry used for equivalent atoms. In r²SCAN's small supercell that was done for the nearest 17 atoms, out to about the second neighbours, and every method takes the outer ones' part from there. HSE06 and PBEsol take the change from the small supercell to the large one from r²SCAN. Further out, to about 9 Å, the change in the force constants comes from the defect's strain and the pure crystal's third-order constants.", "Each phonon's rate of scattering is the T-matrix's, which holds to all orders for one defect in an endless crystal (after Mingo and others, 2010). It's averaged over the defect's orientations, multiplied by the concentration, and added to the phonon's other rates. A rate that is given for a frequency is a weighted mean over the phonons within about 12% of it, each scaled to it as the fourth power (or within about 20% and as the square, for the pure crystal's). So near a sharp resonance it can be far from the rate at that very frequency. Mass and bonds interfere, so their separate parts don't add up to the whole. A resonance here is a frequency at which one scattering channel's phase shift rises through an odd multiple of π/2, where that channel scatters as strongly as it can. It may be sharp or very broad, and is counted only if the shift goes on by at least 0.1π before it falls back. The shifts are found with the crystal's spectrum smoothed over about 0.2% of its highest frequency, so a resonance that needs a sharper feature of that spectrum, such as a flat band's edge, isn't counted. In 200 tests on coarser grids of frequencies and wavevectors, 96% gave the same result within 3%. In the others the lowest resonance moved by up to 60%, or was found on only one grid.", "The pure crystal was relaxed in each method, at 0 K and with no thermal expansion. HSE06's was relaxed in r²SCAN with the hybrid's change in the forces and stress added, as found in a supercell of 64 atoms.", "Its harmonic force constants come from moving each atom by ±0.02 Å, in r²SCAN in a supercell of 216 atoms. HSE06's and PBEsol's are those, plus the method's own difference from r²SCAN in 64 atoms. Each supercell has one k-point, away from Γ, and a cutoff of 420 eV. The dipoles' long-range part has VASP's Born charges in PBEsol, and the electronic permittivity in r²SCAN from our DFT code.", "Its third- and fourth-order constants were fitted to the forces in small, randomly shaken supercells, in r²SCAN and in PBEsol. HSE06 has no fit of its own. It takes r²SCAN's, with the third order multiplied by 1.04, the ratio of the two methods' cubic forces in one shaken supercell.", "The conductivity is the lattice's alone, with three-phonon, four-phonon and natural isotope scattering, and is a mean over directions unless one is named. Relaxation times were summed over a mesh of 29,791 wavevectors, except in the three lowest branches, which our own script summed over 6,000 distinct ones that crowd towards Γ. There the three- and four-phonon rates are interpolated, with the three-phonon ones near Γ calculated on meshes two and four times as fine. For longer waves than were calculated, both are taken to fall as the square of the frequency. What the full solution of the Boltzmann equation adds to the relaxation times' result was taken from a mesh of 9,261 wavevectors, and the tunnelling between branches was added."], "known_error": "This method missed our pass mark against measurements at 300 K. For 11 impurities that give few free carriers, r²SCAN's added thermal resistivity is typically off by a factor of 1.6, either way, where the mark was 1.5. The worst three are off by 2.5 to 3, and the conductivity itself typically by 22%. Of 21 pairs of their samples that differ clearly, 15 are in the right order. A twelfth impurity gave no result. The change in the force constants is cut off beyond the nearest atoms, in every method alike. Against r²SCAN's own forces for a frozen sound wave, on ten dopants, that put the bonds' part of the scattering off by about 10% in the middle of the acoustic band, and by a typical factor of 1.5 (2.7 at worst) at the lowest frequencies tested, either way. Against published calculations of 12 defects, r²SCAN's added resistivity is within 40% for nine. For three shallow dopants it's about two to four times smaller than theirs, which we haven't explained."}, "results": {"r²SCAN": {"mean_conductivity_at_300_K_W_per_m_K": {"pure": 452, "1e17 per cm³": 446, "1e18 per cm³": 414, "1e19 per cm³": 286, "1e20 per cm³": 105, "1e21 per cm³": 26.7}, "defects_per_cm3_that_lower_it_by": {"a tenth": 1.3e+18, "half": 2e+19}, "with_1e20_defects_per_cm3": {"fall_at_300_K_percent": 77, "added_thermal_resistivity_at_300_K_m_K_per_kW": 7.3, "conductivity_at_300_K_with_part_of_the_scattering_W_per_m_K": {"the change of mass alone": 123, "the change of the bonds alone": 158}, "other_conductivities_W_per_m_K": {"at 200 K": {"pure": 903, "with_defects": 138}, "at 400 K": {"pure": 297, "with_defects": 87.7}, "at 600 K": {"pure": 177, "with_defects": 68.5}, "with boundaries that limit free paths to 20 nm, at 300 K": {"pure": 34.1, "with_defects": 24.3}, "with boundaries that limit free paths to 100 nm, at 300 K": {"pure": 105, "with_defects": 48.8}, "with boundaries that limit free paths to 1000 nm, at 300 K": {"pure": 272, "with_defects": 71.5}}, "below_which_half_of_the_heat_is_carried_by_relaxation_times_at_300_K": {"frequency_THz": {"pure": 5.7}, "free_path_nm": {"pure": 540}}, "mean_scattering_rates_of_phonons_at_300_K_per_ns": {"1.5 THz": {"by_the_defects": 2.6, "by_their_mass_alone": 1.4, "by_their_bonds_alone": 0.2, "in_the_pure_crystal": 2.3}, "2 THz": {"by_the_defects": 23, "by_their_mass_alone": 6.4, "by_their_bonds_alone": 0.64, "in_the_pure_crystal": 4.8}, "3 THz": {"by_the_defects": 220, "by_their_mass_alone": 140, "by_their_bonds_alone": 3.7, "in_the_pure_crystal": 7.2}, "4 THz": {"by_the_defects": 46, "by_their_mass_alone": 690, "by_their_bonds_alone": 15, "in_the_pure_crystal": 6.8}, "6 THz": {"by_the_defects": 130, "by_their_mass_alone": 79, "by_their_bonds_alone": 260, "in_the_pure_crystal": 15}, "8 THz": {"by_the_defects": 190, "by_their_mass_alone": 70, "by_their_bonds_alone": 190, "in_the_pure_crystal": 36}}}, "lowest_resonance": {"frequency_THz": 2.6}, "the_guest's_neighbours": [{"to": "4 P", "distance_Å": 2.3, "stretching_constant_eV_per_Å2": 18.3}], "B's_neighbours_in_the_pure_crystal": [{"to": "4 P", "distance_Å": 1.96, "stretching_constant_eV_per_Å2": 9.3}], "principal_stiffnesses_against_moving_that_atom_alone_eV_per_Å2": {"Ta": [26.0, 26.0, 26.0], "B in the pure crystal": [19.9, 19.9, 19.9]}}, "HSE06": {"mean_conductivity_at_300_K_W_per_m_K": {"pure": 513, "1e17 per cm³": 506, "1e18 per cm³": 468, "1e19 per cm³": 315, "1e20 per cm³": 112, "1e21 per cm³": 28.4}, "defects_per_cm3_that_lower_it_by": {"a tenth": 1.2e+18, "half": 1.8e+19}, "with_1e20_defects_per_cm3": {"fall_at_300_K_percent": 78, "added_thermal_resistivity_at_300_K_m_K_per_kW": 7.0, "conductivity_at_300_K_with_part_of_the_scattering_W_per_m_K": {"the change of mass alone": 133, "the change of the bonds alone": 164}, "other_conductivities_W_per_m_K": {"at 200 K": {"pure": 1010, "with_defects": 146}, "at 400 K": {"pure": 339, "with_defects": 93.8}, "at 600 K": {"pure": 202, "with_defects": 73.7}, "with boundaries that limit free paths to 20 nm, at 300 K": {"pure": 35.3, "with_defects": 24.9}, "with boundaries that limit free paths to 100 nm, at 300 K": {"pure": 112, "with_defects": 50.5}, "with boundaries that limit free paths to 1000 nm, at 300 K": {"pure": 305, "with_defects": 74.6}}, "below_which_half_of_the_heat_is_carried_by_relaxation_times_at_300_K": {"frequency_THz": {"pure": 5.9}, "free_path_nm": {"pure": 550}}, "mean_scattering_rates_of_phonons_at_300_K_per_ns": {"1.5 THz": {"by_the_defects": 2.8, "by_their_mass_alone": 1.4, "by_their_bonds_alone": 0.22, "in_the_pure_crystal": 2.2}, "2 THz": {"by_the_defects": 33, "by_their_mass_alone": 6.2, "by_their_bonds_alone": 0.72, "in_the_pure_crystal": 4.2}, "3 THz": {"by_the_defects": 100, "by_their_mass_alone": 130, "by_their_bonds_alone": 4.2, "in_the_pure_crystal": 6.2}, "4 THz": {"by_the_defects": 40, "by_their_mass_alone": 720, "by_their_bonds_alone": 19, "in_the_pure_crystal": 6.6}, "6 THz": {"by_the_defects": 140, "by_their_mass_alone": 80, "by_their_bonds_alone": 210, "in_the_pure_crystal": 12}, "8 THz": {"by_the_defects": 190, "by_their_mass_alone": 71, "by_their_bonds_alone": 200, "in_the_pure_crystal": 32}}}, "lowest_resonance": {"frequency_THz": 2.5}, "the_guest's_neighbours": [{"to": "4 P", "distance_Å": 2.29, "stretching_constant_eV_per_Å2": 19.2}], "B's_neighbours_in_the_pure_crystal": [{"to": "4 P", "distance_Å": 1.96, "stretching_constant_eV_per_Å2": 10.1}], "principal_stiffnesses_against_moving_that_atom_alone_eV_per_Å2": {"Ta": [25.9, 25.9, 25.9], "B in the pure crystal": [21.0, 21.0, 21.0]}}, "PBEsol": {"mean_conductivity_at_300_K_W_per_m_K": {"pure": 475, "1e17 per cm³": 469, "1e18 per cm³": 434, "1e19 per cm³": 293, "1e20 per cm³": 106, "1e21 per cm³": 27.1}, "defects_per_cm3_that_lower_it_by": {"a tenth": 1.2e+18, "half": 1.8e+19}, "with_1e20_defects_per_cm3": {"fall_at_300_K_percent": 78, "added_thermal_resistivity_at_300_K_m_K_per_kW": 7.4, "conductivity_at_300_K_with_part_of_the_scattering_W_per_m_K": {"the change of mass alone": 124, "the change of the bonds alone": 150}, "other_conductivities_W_per_m_K": {"at 200 K": {"pure": 938, "with_defects": 140}, "at 400 K": {"pure": 314, "with_defects": 88.0}, "at 600 K": {"pure": 187, "with_defects": 68.6}, "with boundaries that limit free paths to 20 nm, at 300 K": {"pure": 33.5, "with_defects": 23.7}, "with boundaries that limit free paths to 100 nm, at 300 K": {"pure": 104, "with_defects": 47.7}, "with boundaries that limit free paths to 1000 nm, at 300 K": {"pure": 280, "with_defects": 70.7}}, "below_which_half_of_the_heat_is_carried_by_relaxation_times_at_300_K": {"frequency_THz": {"pure": 5.5}, "free_path_nm": {"pure": 600}}, "mean_scattering_rates_of_phonons_at_300_K_per_ns": {"1.5 THz": {"by_the_defects": 4.1, "by_their_mass_alone": 1.6, "by_their_bonds_alone": 0.27, "in_the_pure_crystal": 2.5}, "2 THz": {"by_the_defects": 150, "by_their_mass_alone": 7.5, "by_their_bonds_alone": 0.91, "in_the_pure_crystal": 4.5}, "3 THz": {"by_the_defects": 45, "by_their_mass_alone": 200, "by_their_bonds_alone": 5.6, "in_the_pure_crystal": 5.9}, "4 THz": {"by_the_defects": 37, "by_their_mass_alone": 490, "by_their_bonds_alone": 32, "in_the_pure_crystal": 6.4}, "6 THz": {"by_the_defects": 210, "by_their_mass_alone": 67, "by_their_bonds_alone": 220, "in_the_pure_crystal": 13}, "8 THz": {"by_the_defects": 170, "by_their_mass_alone": 66, "by_their_bonds_alone": 180, "in_the_pure_crystal": 41}}}, "lowest_resonance": {"frequency_THz": 2.3}, "the_guest's_neighbours": [{"to": "4 P", "distance_Å": 2.29, "stretching_constant_eV_per_Å2": 18.4}], "B's_neighbours_in_the_pure_crystal": [{"to": "4 P", "distance_Å": 1.96, "stretching_constant_eV_per_Å2": 9.5}], "principal_stiffnesses_against_moving_that_atom_alone_eV_per_Å2": {"Ta": [24.4, 24.4, 24.4], "B in the pure crystal": [19.6, 19.6, 19.6]}}}, "agreement": "At 300 K, 1e20 of these defects per cm³ lower the mean conductivity by 77% in r²SCAN, 78% in HSE06 and 78% in PBEsol. So the methods agree closely on the added resistivity, whose largest value is 1.05 times the smallest. Beside that of the B that it replaces, the guest's mean stiffness is 30% higher in r²SCAN, 23% higher in HSE06 and 24% higher in PBEsol. In every method the changes of mass and of the bonds scatter about equally. The lowest resonance is at 2.6 THz in r²SCAN, 2.5 THz in HSE06 and 2.3 THz in PBEsol.", "structure": {"host": {"cell_in_Å": {"r²SCAN": {"a": 4.532}, "HSE06": {"a": 4.516}, "PBEsol": {"a": 4.521}}, "sites_in_r²SCAN": [["B", "4a", 0.0, 0.0, 0.0], ["P", "4c", 0.25, 0.25, 0.25]], "starting_structure": "a measured one from the Crystallography Open Database"}, "the_guest's_place_in_r²SCAN_as_fractions_of_the_cell": [0.0, 0.0, 0.0], "nearby_atoms_in_r²SCAN_in_Å_from_the_guest_with_x_along_a_and_y_in_the_plane_of_a_and_b": [["Ta", 0.0, 0.0, 0.0], ["P", 1.33, 1.32, 1.33], ["P", -1.33, -1.33, 1.33], ["P", -1.33, 1.33, -1.33], ["P", 1.33, -1.33, -1.33], ["B", 2.33, 2.33, 0.0], ["B", -2.33, -0.01, -2.33], ["B", 0.0, 2.33, -2.33], ["B", 2.33, -0.01, 2.33], ["B", 2.33, -2.33, 0.01], ["B", -0.01, -2.33, -2.33], ["B", 2.33, 0.0, -2.33], ["B", -2.33, 2.33, 0.01], ["B", -0.01, 2.33, 2.33], ["B", -2.33, -2.33, 0.0], ["B", 0.0, -2.33, 2.33], ["B", -2.33, 0.0, 2.33]]}, "notes": {"on all the methods": ["These values are for this defect alone, spread at random, with no clusters or precipitates. The higher concentrations may be far more than the crystal can dissolve.", "Scattering by the defect's spin, or by its hopping between equivalent distortions, is left out.", "Spin–orbit coupling is left out.", "In r²SCAN, the added resistivity at 1e20 per cm³ changes by 0.42% without the finest mesh of wavevectors, by relaxation times, and by under 0.1% if the second neighbours' own force constants come from the strain alone.", "In the small supercell, one k-point leaves a force of up to 0.30 eV/Å in r²SCAN on the structure that was relaxed with several. So the defect feels its periodic images strongly there, and the other methods' differences from r²SCAN are less sure.", "The pure crystal's own force constants and scattering rates were calculated once beforehand, in 77 core-hours, which the runs below leave out."]}, "run_times": ["r²SCAN relaxation in VASP, 2 runs (64 to 216 atoms): 309 to 749 s each on 32 vCPUs (AMD EPYC).", "r²SCAN relaxation in VASP (64 atoms): 63 s on 16 vCPUs (Intel Xeon).", "r²SCAN force constants in VASP (64 atoms): 443 s on 16 vCPUs (AMD EPYC).", "the change in the force constants, and the supercell's stability, 4 runs: 1 to 2 s each on 4 vCPUs (AMD EPYC).", "r²SCAN force constants in VASP, 2 runs (216 atoms): 968 to 1,020 s each on 32 vCPUs (AMD EPYC).", "the change in the force constants, matched between the supercells, 3 runs: 1 to 2 s each on 4 vCPUs (Intel Xeon).", "the T-matrix, and the Boltzmann equation in phono3py, 3 runs: 297 to 418 s each on 16 vCPUs (AMD EPYC, Intel Xeon).", "the scattering's phase shifts, for any resonances, 3 runs: 66 to 88 s each on 16 vCPUs (Intel Xeon).", "HSE06 relaxation in VASP (64 atoms): 275 s on 16 vCPUs (Intel Xeon).", "HSE06 single point, with the orbitals' phases, in VASP (64 atoms): 151 s on 16 vCPUs (Intel Xeon).", "HSE06 force constants in VASP (64 atoms): 1,365 s on 16 vCPUs (Intel Xeon).", "PBEsol relaxation in VASP (64 atoms): 74 s on 16 vCPUs (AMD EPYC).", "PBEsol force constants in VASP (64 atoms): 229 s on 16 vCPUs (AMD EPYC)."]}